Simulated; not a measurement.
{"material": "amorphous TiO₂", "defect": "Mo in place of Ti", "method": "These results are calculated by density functional theory, in the hybrid HSE06 unless a key names another functional. The film is modelled by 6 periodic cells, with no surface, which were chosen from 8 for a low energy and a wide gap. First the learned potential PET-MAD-S 1.6 quenched them from the melt at about 50 K/ps, with springs to keep hot anions from pairing. r²SCAN then aged each by keeping whichever of over 100 local disturbances lowered it, and r²SCAN+rVV10 relaxed it to zero stress. Plain r²SCAN then relaxed its atoms once more. Each site is a random Ti atom of a cell. The film only relaxes about the defect, and isn't melted or annealed with it, so an impurity that was there during growth may be bonded otherwise. Our plane-wave PAW DFT code relaxed each charge at fixed volume and spin, first in r²SCAN (500 eV) from distorted starts and from the neighbouring charges' structures, and then in HSE06 (450 eV) from the best of those, at Γ. Spin–orbit coupling and zero-point motion are left out. Charged cells have Kumagai and Oba's correction, and vertical levels that of Gake et al., both in our own code, with the film's dielectric constants from perturbation theory in r²SCAN, at Γ in one to three of its cells.", "known_error": "In our tests, mostly on vacancies, H and main-group guests in oxides and nitrides, a site's thermodynamic level in HSE06 moved by 0.05 eV in VASP at the same structures (root mean square), by 0.2 in a cell four times as large, and by 0.2 with 60% more starts, which moved a mean of six sites by 0.1. Most hardly moved, and a few by 1 eV or more. Those starts moved HSE06's vertical levels by 0.4 eV, and formation energies in both HSE06 and r²SCAN by 0.2, apart from two sites in Si₃N₄. Where we compared them, HSE06's gaps of such cells lay from about 1.5 eV under measured ones (SiO₂ and AlN) to about 1 over (Nb₂O₅), so whether a level near an edge is in a real film's gap isn't settled.", "check_against_measurements": "In HSE06, eleven vertical levels in amorphous oxides were 0.9 eV from measured absorption, photoemission and detrapping energies (root mean square), which misses our bar of 0.6, though an absorption also has the attraction that these leave out. The error in a change was 1.2 eV, against 2.1 for predicting none. HSE06's thermodynamic levels in two silicate glasses failed against redox potentials in melts: under 80% of pairs were in order, and changes were worse than predicting none. A melt compensates each charge and these cells don't, and the errors follow the defect's charge, by about 1 eV for each unit.", "definitions": "A level is the Fermi level at which two relaxed charges are equal in energy, whatever barrier lies between them. A vertical level keeps the atoms of its first charge, and has no attraction between electron and hole. Each method's edges are its own highest filled and lowest empty levels of the same cell with nothing added. They can be tail states, and they and the film's own traps can lie on the miscoordinated atoms that a fast quench leaves. U is the level at which a charge gains an electron less that at which it loses one. It is given only at sites where every carrier is on or beside the defect, and the spin on the Mo changes in both steps with no bond between anions made or broken, so its mean needn't be the difference of the mean levels. A carrier counts as spread if under about half of it lies in a sphere of 15 atoms' volume. So small a cell can't hold a shallow, hydrogen-like state. A state with no unpaired electron is spin-restricted. Each method has its own state of each charge, which is the lowest that it found, except that one with a spread carrier has to be 0.7 eV lower to count, and one with a carrier trapped elsewhere 0.5 eV. Charges that weren't tried can be lower, as the film itself can trap further carriers. A bond is any contact within 0.45 Å of the covalent radii's sum that no third atom bridges at over 80°. Formation energies have the Fermi level at the method's own valence edge, and exchange atoms with bcc Mo and ω-Ti. They leave out what the glass itself gained, where undoing the defect shows a gain. If the Mo held all the change, its formal valence would be the charge plus 4.", "charges_tried": ["+2", "+1", "0", "−1"], "sites": 6, "levels": [{"charges": "+2/+1", "above_valence_edge_in_hse06_ev": {"mean": 2.8, "standard_deviation": 0.14, "sites": 6}, "below_conduction_edge_in_hse06_ev": {"mean": 1.44, "standard_deviation": 0.15, "sites": 6}, "above_valence_edge_by_site_in_hse06_ev": [2.91, 2.96, 2.62, 2.67, 2.75, 2.92], "above_valence_edge_in_r2scan_ev": {"mean": 2.21, "standard_deviation": 0.11, "sites": 6}}, {"charges": "+1/0", "above_valence_edge_in_hse06_ev": {"mean": 3.29, "standard_deviation": 0.13, "sites": 6}, "below_conduction_edge_in_hse06_ev": {"mean": 0.95, "standard_deviation": 0.12, "sites": 6}, "above_valence_edge_by_site_in_hse06_ev": [3.15, 3.45, 3.4, 3.16, 3.35, 3.21], "above_valence_edge_in_r2scan_ev": {"mean": 2.6, "standard_deviation": 0.1, "sites": 6}}, {"charges": "0/−1", "above_valence_edge_in_hse06_ev": {"mean": 3.71, "standard_deviation": 0.12, "sites": 6}, "below_conduction_edge_in_hse06_ev": {"mean": 0.53, "standard_deviation": 0.12, "sites": 6}, "above_valence_edge_by_site_in_hse06_ev": [3.74, 3.62, 3.94, 3.64, 3.63, 3.7], "above_valence_edge_where_all_carriers_are_on_or_beside_the_defect_in_hse06_ev": {"mean": 3.76, "standard_deviation": 0.13, "sites": 4}, "above_valence_edge_in_r2scan_ev": {"mean": 2.94, "standard_deviation": 0.04, "sites": 6}, "notes_on_hse06": ["At 2 of the 6 sites a carrier lies mainly on the film's atoms beyond the defect's first neighbours at charge −1, in a trap that the film has anyway or that the defect made."]}], "vertical_levels": [{"from_charge": "+2", "to_charge": "+1", "above_valence_edge_in_hse06_ev": {"mean": 3.78, "standard_deviation": 0.15, "sites": 6}, "below_conduction_edge_in_hse06_ev": {"mean": 0.47, "standard_deviation": 0.15, "sites": 6}, "above_valence_edge_by_site_in_hse06_ev": [3.93, 3.91, 3.55, 3.81, 3.63, 3.83]}, {"from_charge": "+1", "to_charge": "+2", "above_valence_edge_in_hse06_ev": {"mean": 1.74, "standard_deviation": 0.08, "sites": 6}, "below_conduction_edge_in_hse06_ev": {"mean": 2.5, "standard_deviation": 0.1, "sites": 6}, "above_valence_edge_by_site_in_hse06_ev": [1.68, 1.83, 1.69, 1.66, 1.72, 1.84]}, {"from_charge": "+1", "to_charge": "0", "above_valence_edge_in_hse06_ev": {"mean": 4.04, "sites": 1}, "below_conduction_edge_in_hse06_ev": {"mean": 0.23, "sites": 1}, "above_valence_edge_by_site_in_hse06_ev": [4.04, null, null, null, null, null], "notes_on_hse06": ["At 5 of the 6 sites there is no value, as a carrier lay away from the defect, the orbital nearest the gap wasn't the defect's, the changed state wasn't found on it, or a calculation failed. The mean leaves such sites out."]}, {"from_charge": "0", "to_charge": "+1", "above_valence_edge_in_hse06_ev": {"mean": 2.25, "standard_deviation": 0.11, "sites": 6}, "below_conduction_edge_in_hse06_ev": {"mean": 1.99, "standard_deviation": 0.1, "sites": 6}, "above_valence_edge_by_site_in_hse06_ev": [2.19, 2.43, 2.34, 2.14, 2.23, 2.17]}, {"from_charge": "−1", "to_charge": "0", "above_valence_edge_in_hse06_ev": {"mean": 2.71, "standard_deviation": 0.22, "sites": 4}, "below_conduction_edge_in_hse06_ev": {"mean": 1.53, "standard_deviation": 0.24, "sites": 4}, "above_valence_edge_by_site_in_hse06_ev": [2.71, null, 2.41, 2.89, null, 2.84], "notes_on_hse06": ["At 2 of the 6 sites there is no value, as a carrier lay away from the defect, the orbital nearest the gap wasn't the defect's, the changed state wasn't found on it, or a calculation failed. The mean leaves such sites out."]}], "u_by_charge_in_hse06_ev": {"+1": {"mean": 0.48, "standard_deviation": 0.2, "sites": 6}, "0": {"mean": 0.53, "standard_deviation": 0.06, "sites": 4}}, "states_in_hse06": [{"charge": "+2", "sites_where_it_is_the_lowest_of_the_charges_tried_somewhere_in_the_gap": 6, "sites_by_unpaired_electrons": {"0": 6}, "bonds_of_the_added_Mo": {"O": {"mean_number": 5.8, "mean_length_angstrom": 1.93}}, "formation_energy_in_r2scan_ev": {"mean": -0.55, "standard_deviation": 0.16, "sites": 6}}, {"charge": "+1", "sites_by_where_its_carriers_lie": {"on or beside the defect": 6}, "sites_where_it_is_the_lowest_of_the_charges_tried_somewhere_in_the_gap": 6, "sites_by_unpaired_electrons": {"1": 6}, "sites_by_element_with_most_spin": {"Mo": 6}, "spin_on_the_added_Mo_where_the_state_has_unpaired_electrons": {"mean": 0.74, "standard_deviation": 0.02, "sites": 6}, "bonds_of_the_added_Mo": {"O": {"mean_number": 5.8, "mean_length_angstrom": 1.96}}, "formation_energy_in_r2scan_ev": {"mean": 1.65, "standard_deviation": 0.07, "sites": 6}}, {"charge": "0", "sites_by_where_its_carriers_lie": {"on or beside the defect": 6}, "sites_where_it_is_the_lowest_of_the_charges_tried_somewhere_in_the_gap": 6, "sites_by_unpaired_electrons": {"2": 6}, "sites_by_element_with_most_spin": {"Mo": 6}, "spin_on_the_added_Mo_where_the_state_has_unpaired_electrons": {"mean": 1.45, "standard_deviation": 0.06, "sites": 6}, "bonds_of_the_added_Mo": {"O": {"mean_number": 6.0, "mean_length_angstrom": 2.03}}, "formation_energy_in_r2scan_ev": {"mean": 4.26, "standard_deviation": 0.1, "sites": 6}}, {"charge": "−1", "sites_by_where_its_carriers_lie": {"on or beside the defect": 4, "some trapped elsewhere in the film": 2}, "sites_where_it_is_the_lowest_of_the_charges_tried_somewhere_in_the_gap": 6, "sites_by_unpaired_electrons": {"3": 5, "1": 1}, "sites_by_element_with_most_spin": {"Mo": 6}, "the_guests_spin_and_bonds_are_of": "the 4 of these sites with no carrier elsewhere", "spin_on_the_added_Mo_where_the_state_has_unpaired_electrons": {"mean": 2.15, "standard_deviation": 0.02, "sites": 4}, "bonds_of_the_added_Mo": {"O": {"mean_number": 6.0, "mean_length_angstrom": 2.07}}, "formation_energy_in_r2scan_ev": {"mean": 7.19, "standard_deviation": 0.1, "sites": 6}}], "film": {"cells": 6, "atoms_in_a_cell": {"O": 72, "Ti": 36}, "atoms_of_all_its_cells_by_number_of_bonds_in_r2scan": {"O": {"2": 92, "3": 292, "4": 48}, "Ti": {"4": 3, "5": 57, "6": 137, "7": 19}}, "density_in_r2scan_rvv10_g_per_cm3": 3.85, "static_dielectric_constant_in_r2scan": 33.0, "electronic_dielectric_constant_in_r2scan": 5.6, "gap_in_hse06_ev": 4.24, "gap_in_r2scan_ev": 2.98, "cells_found_to_trap_one_hole_stably_with_nothing_added_in_hse06": "6 of 6", "level_of_that_hole_above_valence_edge_in_hse06_ev": {"mean": 1.12, "standard_deviation": 0.08, "sites": 6}, "cells_found_to_trap_one_electron_stably_with_nothing_added_in_hse06": "6 of 6", "level_of_that_electron_above_valence_edge_in_hse06_ev": {"mean": 3.54, "standard_deviation": 0.08, "sites": 6}}, "run_times": ["a batch of r²SCAN relaxations in our DFT code, 79 runs (108 atoms): 12 to 704 s each on 16 vCPUs (AMD EPYC).", "a batch of HSE06 relaxations in our DFT code, 41 runs (108 atoms): 40 to 1,175 s each on 16 vCPUs (AMD EPYC).", "a batch of HSE06 single points in our DFT code, 6 runs (108 atoms): 242 to 401 s each on 16 vCPUs (AMD EPYC)."]}